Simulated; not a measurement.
{"formula": "EuCdP2O7", "space_group": "P-1", "property": "orbital make-up of the electronic states", "method": {"name": "r²SCAN, with Löwdin's projections of the states", "program": "our DFT code", "known_error": "In our tests on 61 crystals, our DFT code and VASP agreed within 0.05 eV on a centre and 1 point on a share nine times in ten, but another choice of orbitals often changes a share by 10 to 60% of itself, and typically moves a centre by 0.1 eV, or by 0.3 for an early metal's d and 0.7 for a metal's p."}, "notes": ["Our DFT code projects the states on free atoms' orbitals, made orthogonal by Löwdin's method, and our own script averages over energy, so counts and shares are approximate.", "A shell's centre is the mean energy of the middle 80% of its filled states, over all its element's atoms, and its marks are the means around their 10% and 90% points. Its count includes its share of the bonds, so a formally empty shell has one too.", "In our tests against measurement (in arXiv:1505.05245 and arXiv:2007.11150), r²SCAN put the d states of Zn and Cd 1.6 to 3.2 eV too high.", "Energies are from the Fermi level, and states are counted down to −12 eV, or −17 for Cd 4d. A shell may have gaps between its marks, so its centre is a mean and needn't be a level. Weight in a distant band can pull a mark far out, and the centre too.", "Densities of states are of both spins, and are converged to about 5%, except beside narrow peaks and in dips. Those at the Fermi level are averaged over about 0.1 eV, so beside a steep edge they take in its tail.", "The rest of the states lies in shells that aren't named, such as most elements' outer s, or in no orbital, as between the atoms. Most metals' empty p shells aren't projected on, so their neighbours' counts and shares take in part of that weight.", "The d shell of Eu is wide enough to take in part of the neighbours' states, so its weight in the filled states and at the Fermi level can be too high.", "These states are calculated without spin–orbit coupling, which would split Eu 4f.", "The remaining notes are on the crystal's structure and ground state.", "r²SCAN can make the volume of a compound of divalent Eu 5% too small.", "r²SCAN can choose the wrong magnetic order in a metal."], "caution": "Some of these results are doubtful; see the notes after them.", "structure": {"cell": {"a": 6.816, "b": 6.714, "c": 6.806, "alpha": 66.01, "beta": 83.91, "gamma": 88.78}, "sites": [["Eu", "2i", 0.1284, 0.2947, 0.2366], ["Cd", "2i", 0.3507, 0.7278, 0.3978], ["P", "2i", 0.1407, 0.2275, 0.7341], ["P", "2i", 0.362, 0.8208, 0.8668], ["O", "2i", 0.0191, 0.8475, 0.365], ["O", "2i", 0.0636, 0.3517, 0.8652], ["O", "2i", 0.2394, 0.0175, 0.9007], ["O", "2i", 0.2508, 0.7582, 0.7181], ["O", "2i", 0.3054, 0.351, 0.5514], ["O", "2i", 0.3627, 0.6468, 0.0952], ["O", "2i", 0.4328, 0.0844, 0.2373]], "relaxed_in": "r²SCAN", "starting_structure": "a guess, made by putting other elements into another crystal's structure, and relaxing or resizing it with learned potentials"}, "values": {"filled_shells": {"Eu 5d": {"electrons_per_atom": 0.8, "centre_eV": -7.7, "lower_mark_eV": -10.4, "upper_mark_eV": -5.4}, "Eu 4f": {"electrons_per_atom": 6.9, "centre_eV": -0.1, "lower_mark_eV": -0.2, "upper_mark_eV": 0.0}, "Cd 4d": {"electrons_per_atom": 10.0, "centre_eV": -10.53, "lower_mark_eV": -11.4, "upper_mark_eV": -8.6}, "P 3p": {"electrons_per_atom": 1.0, "centre_eV": -9.29, "lower_mark_eV": -11.1, "upper_mark_eV": -6.9}, "O 2p": {"electrons_per_atom": 4.8, "centre_eV": -7.15, "lower_mark_eV": -10.3, "upper_mark_eV": -5.2}}, "states_at_the_fermi_level_per_eV_per_atom": null, "mean_states_per_eV_per_atom_in_ranges_from_the_fermi_level": {"−1.5 to 0 eV": 0.42, "−0.3 to 0 eV": 2.12, "0 to 0.3 eV": 0.035, "0 to 1.5 eV": 0.066}, "shares_at_the_fermi_level_percent": {"Eu 4f": 98, "O 2p": 1, "the rest": 1}, "states_at_the_fermi_level_per_eV_per_atom_of_its_element": null}, "ground_state": {"method": "r²SCAN", "program": "our DFT code", "energy_above_hull_meV_per_atom": 1, "magnetic_order": "ferromagnetic", "kind_of_order_is_decided_in_this_method": false}, "notes_on_the_results": {"notes": ["What a shell has below the lowest energy that is counted, as in the 2s bands of N, O and F, is left out, so its count can be short. That limit may run through a band here, so the marks and centres of P 3p and O 2p may depend on it.", "No value is given for the states at the Fermi level, since the states vary too steeply with energy there for an average to describe them.", "Within 1.5 eV of the Fermi level the density of states, per eV and atom and averaged over about 0.1 eV, is highest (2.77) at −0.10 eV. It stays above half of that from −0.23 to +0.03 eV. Unaveraged, it is under 0.002, as in a gap or a very light band, from about −4.57 to −0.32 eV.", "The remaining notes are on the crystal's structure and ground state.", "Going by its formulas, the lowest mixture of competing phases holds more trivalent Eu than the crystal does. r²SCAN binds that ion too weakly, and so puts the crystal too low against that mixture.", "The magnetic order is undecided, since the lowest states are too close to rank with confidence.", "r²SCAN puts europium's filled 4f states too high, which often closes a gap, and then makes its magnetic order unreliable. In that functional the crystal's electrons nearly fill whole bands, so the real one may well be a semiconductor."]}, "run_times": {"this_property": ["Our DFT code, r²SCAN single point with density of states (22 atoms, 6×6×6 k-mesh, 1,210-point k-mesh for the density of states, spin-polarised): 5.6 min on 16 vCPUs (Intel Xeon)."]}}